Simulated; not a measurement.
{"series": "Responses to fields and strains: Hf0.5Zr0.5O2 with 2n Y on cation sites and n anion vacancies, in a cell of 32 formula units, as a (111) film at -2% strain", "what_changes": "the number n", "about": "These values are gathered from the members' own records, and the series may have further members that aren't given here. A pair of members is compared in the methods that have both. The methods disagree on it if two put it in opposite orders, each by more than any stated margin, and it's otherwise too close to tell if one is within that margin. Signs are counted likewise. A percentage is null where the mean size is within the margin. Agreement between methods doesn't show that they're right.", "quantities": [{"quantity": "the polar phase's static permittivity normal to the film", "methods_and_checks": ["DFT, for one domain at 0 K, from structures that the learned potential PET-MAD proposed. Each functional has its own relaxations. Against measurements, the static permittivity of stress-free cells in r²SCAN+rVV10 had errors of −31 to +145% (8 values) in HfO2 and its alloys and −11 to +27% (6 values) in ZrO2 and its alloys."], "members": [{"member": "n = 0 (Hf16Zr16O64)", "r²SCAN+rVV10": 23.0, "r²SCAN": 23.8, "PBEsol": 24.4, "LDA": 22.9}, {"member": "n = 1 (Hf15Zr15Y2O63)", "r²SCAN+rVV10": 22.7, "r²SCAN": 23.4, "PBEsol": 24.1, "LDA": 22.7}, {"member": "n = 2 (Hf14Zr14Y4O62)", "r²SCAN+rVV10": 23.6, "r²SCAN": 24.2, "PBEsol": 25.0, "LDA": 24.1}], "agreement": {"margin": 0.2, "all methods": {"on_each_member's_sign": {"agree": 3, "disagree": 0}, "on_each_pair's_order": {"agree": 2, "disagree": 0, "too_close_to_tell": 1}}, "r²SCAN against r²SCAN+rVV10": {"on_each_member's_sign": {"agree": 3, "disagree": 0}, "on_each_pair's_order": {"agree": 3, "disagree": 0}, "mean_difference": 0.7, "mean_absolute_difference_as_percent_of_the_mean_size": 3.0, "mean_absolute_difference_in_changes_between_members_as_percent_of_their_mean_size": 22.2}, "PBEsol against r²SCAN+rVV10": {"on_each_member's_sign": {"agree": 3, "disagree": 0}, "on_each_pair's_order": {"agree": 3, "disagree": 0}, "mean_difference": 1.4, "mean_absolute_difference_as_percent_of_the_mean_size": 6.1, "mean_absolute_difference_in_changes_between_members_as_percent_of_their_mean_size": 0.0}, "LDA against r²SCAN+rVV10": {"on_each_member's_sign": {"agree": 3, "disagree": 0}, "on_each_pair's_order": {"agree": 2, "disagree": 0, "too_close_to_tell": 1}, "mean_difference": 0.133, "mean_absolute_difference_as_percent_of_the_mean_size": 0.9, "mean_absolute_difference_in_changes_between_members_as_percent_of_their_mean_size": 66.7}}}, {"quantity": "the polar phase's e33, in C/m²", "methods_and_checks": ["DFT, for one domain at 0 K, from structures that the learned potential PET-MAD proposed. Each functional has its own relaxations. Signs are for an axis along the polarisation, as counted from the fluorite structure. This quantity wasn't checked against measurements in HfO2 or ZrO2."], "members": [{"member": "n = 0 (Hf16Zr16O64)", "r²SCAN+rVV10": -1.94, "r²SCAN": -1.72, "PBEsol": -1.85, "LDA": -2.11}, {"member": "n = 1 (Hf15Zr15Y2O63)", "r²SCAN+rVV10": -1.82, "r²SCAN": -1.54, "PBEsol": -1.7, "LDA": -2.03}, {"member": "n = 2 (Hf14Zr14Y4O62)", "r²SCAN": -0.87, "PBEsol": -1.0, "LDA": -1.23}]}, {"quantity": "the polar phase's d33 with its plane clamped, in pm/V", "methods_and_checks": ["DFT, for one domain at 0 K, from structures that the learned potential PET-MAD proposed. Each functional has its own relaxations. Signs are for an axis along the polarisation, as counted from the fluorite structure. This quantity wasn't checked against measurements in HfO2 or ZrO2."], "members": [{"member": "n = 0 (Hf16Zr16O64)", "r²SCAN+rVV10": -3.1, "r²SCAN": -3.34, "PBEsol": -3.06, "LDA": -2.74}, {"member": "n = 1 (Hf15Zr15Y2O63)", "r²SCAN+rVV10": -3.41, "r²SCAN": -3.57, "PBEsol": -3.28, "LDA": -3.0}, {"member": "n = 2 (Hf14Zr14Y4O62)", "r²SCAN": -2.57, "PBEsol": -2.35, "LDA": -1.98}]}, {"quantity": "the tetragonal phase's static permittivity normal to the film, with its fourfold axis at about 55° to the film's normal", "methods_and_checks": ["DFT, for one domain at 0 K, from structures that the learned potential PET-MAD proposed. Each functional has its own relaxations. Against measurements, the static permittivity of stress-free cells in r²SCAN+rVV10 had errors of −31 to +145% (8 values) in HfO2 and its alloys and −11 to +27% (6 values) in ZrO2 and its alloys."], "members": [{"member": "n = 0 (Hf16Zr16O64)", "note": "In every method the tetragonal cell has distorted with the cell's own period, and only 0% of the Hf and Zr that could have eight bonds keep them. That can halve its permittivity.", "r²SCAN+rVV10": 19.4, "r²SCAN": 19.0, "PBEsol": 19.4, "LDA": 20.4}, {"member": "n = 1 (Hf15Zr15Y2O63)", "note": "In r²SCAN+rVV10, r²SCAN and PBEsol the tetragonal cell has distorted with the cell's own period, and only 50 to 61% of the Hf and Zr that could have eight bonds keep them. That can halve its permittivity. The other methods are in a less distorted form.", "r²SCAN+rVV10": 37.9, "r²SCAN": 36.9, "PBEsol": 39.5, "LDA": 40.9}, {"member": "n = 2 (Hf14Zr14Y4O62)", "note": "In r²SCAN the tetragonal cell has distorted with the cell's own period, and only 76% of the Hf and Zr that could have eight bonds keep them. That can halve its permittivity. The tetragonal phase's ions don't respond linearly to fields of ±1 MV/cm in r²SCAN+rVV10, so its linear values may hold only for much smaller ones.", "r²SCAN+rVV10": 52.9, "r²SCAN": 204.5, "PBEsol": 42.1, "LDA": 34.8}], "agreement": {"margin": 0.4, "all methods": {"on_each_member's_sign": {"agree": 3, "disagree": 0}, "on_each_pair's_order": {"agree": 2, "disagree": 1}}, "r²SCAN against r²SCAN+rVV10": {"on_each_member's_sign": {"agree": 3, "disagree": 0}, "on_each_pair's_order": {"agree": 3, "disagree": 0}, "mean_difference": 50.1, "mean_absolute_difference_as_percent_of_the_mean_size": 138.8, "mean_absolute_difference_in_changes_between_members_as_percent_of_their_mean_size": 455.5}, "PBEsol against r²SCAN+rVV10": {"on_each_member's_sign": {"agree": 3, "disagree": 0}, "on_each_pair's_order": {"agree": 3, "disagree": 0}, "mean_difference": -3.07, "mean_absolute_difference_as_percent_of_the_mean_size": 11.3, "mean_absolute_difference_in_changes_between_members_as_percent_of_their_mean_size": 37.0}, "LDA against r²SCAN+rVV10": {"on_each_member's_sign": {"agree": 3, "disagree": 0}, "on_each_pair's_order": {"agree": 2, "disagree": 1}, "mean_difference": -4.7, "mean_absolute_difference_as_percent_of_the_mean_size": 20.1, "mean_absolute_difference_in_changes_between_members_as_percent_of_their_mean_size": 63.0}}}]}